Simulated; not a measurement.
{"what": "Modifying a surface, as before an etch: added N, on bare NiAl(110)", "coverage": "16 N atoms in the cell, which is 17.3 per nm², or 2 for each (1×1) cell of the unreconstructed face", "series": "The coverage changes, through 1, 4, 8, 12 and 16 in the cell.", "method": "Plane-wave PAW DFT in our DFT code, with a smooth cutoff centred on 570 eV, a Γ-centred 3×3 mesh, a dipole correction, and Gaussian smearing of 0.2 eV, extrapolated to zero. Slabs and gases were relaxed in r²SCAN+rVV10. RPBE and rev-vdW-DF2 are single points on the r²SCAN+rVV10 structures and lattice, and of those only rev-vdW-DF2 has dispersion. The cell keeps the untreated lattice, so a modified layer can be strained. Energies have no zero-point, thermal or spin–orbit terms, and none is a barrier. Each slab's energy had a search for lower electronic states, spin-polarised ones included. Each gas is the lowest of a few shapes, in each functional's own lowest spin, which needn't be the measured ground state.", "starting_surface": "Al₃₂Ni₃₂, over 92.4 Å². The slab was cut from the bulk crystal, with 4 atomic layers. The lowest 2 are held at the bulk's places.", "search": "Basin hopping with short anneals, on the learned potentials PET-MAD-XS and PET-MAD-S (1.6), which have no spin, tried 19,364 structures, with the added atoms on the surface, in its bonds and beneath it. From the lowest, 200 more were tried on another learned potential. The lowest structures at a neighbouring coverage (after a further search) and with other added elements were also tried here, first on a learned potential. The structure shown was missed by this coverage's own search, and found by a further search from a neighbouring coverage's lowest. The surface's own atoms could move, but none was added or lost. A structure didn't count if a molecule had come off, if two like added atoms had bonded, if one lay among the held atoms, or if it stood over 6 Å above the starting top. DFT calculated 30 of them and relaxed 15, with PET-MAD-S choosing the optimiser's steps. DFT ranked them without spin, apart from the few that had a search for lower states, and then tried 25 of the others again with spin. The lowest in this cell needn't be the real surface's form, nor one that it can reach.", "known_errors": "This kind's check against measurements passed for structures, and missed for energies and levels. In r²SCAN+rVV10, 25 bond lengths of adatoms on metals, Si and Ge were off by a mean 1.3% (0.03 Å), and the commonest site was right in all 30 layers, though for I on Ni(100) the lowest structure was a rebuilt one, and not the measured overlayer. It overbound H, O, Cl and I on metals by a mean 12% of the bond to the free atom (0.41 eV in 14 cases, against a mark of 8%), and by 28% in the four with a halogen. On those 14, rev-vdW-DF2 erred by 12% and RPBE by 5%. They take the lowest calculated coverage, which can be below the measured one. In r²SCAN+rVV10, eight changes of a work function, ionisation energy or electron affinity were off by a mean 38% (0.51 eV, against a mark of 25%), and 11 of 12 measured signs were right. The largest error was 87% (2.6 eV), for O on diamond, where the search found a rebuilt layer that the real surface needn't have. Against nine measured enthalpies of reactions among main-group gases, the bare electronic energies were off by a mean 2% (0.16 eV) in r²SCAN+rVV10, 8% in RPBE, 5% in rev-vdW-DF2 and 2% in HSE06. Against four of tungsten's fluorides, which also lack spin–orbit coupling, r²SCAN+rVV10 overbound by a mean 7% (0.9 eV). Removal energies haven't been checked against measurements, and aren't etch rates. They can jump by several eV between coverages, with how well the hole heals. Of about 1,600 whose remaining atoms another calculation also reached, a fifth were over 10% lower with the rest in its lowest known form. RPBE's removal energies can be far below the others'. In one test each on Si, TiN and HfO₂, relaxing the slabs in RPBE at its own volume raised them by 1, 5 and 19% (up to 0.65 eV), which closed under a fifth of that difference. A second search, twice as hard and from another seed, ended over 0.05 eV a cell above or below the first in 3 of 78 plain overlayers, and in 33 of 76 rebuilt layers. Those 33 differed by a median 3% of the mean reaction energy (0.04 eV), and four by over 10%. On the same structures and one k-point, VASP differed from our DFT code by a mean 0.7% in both 173 reaction energies (0.01 eV) and 100 removal energies (0.03 eV). Lower structures can still have been missed. A rebuilt layer's shift of levels depends on the structure that its search ended in, which all the methods share. In 76 such layers a second search moved it by a mean 22% (0.24 eV) in r²SCAN+rVV10, and by up to 2 eV, with a change of sign. It moved 78 plain overlayers' shifts by a mean 4%, and seven of those by 0.05 to 0.5 eV.", "doubts": ["Some of these results are doubtful; see the notes after them."], "lowest_structure_in_r²SCAN+rVV10": "Back bonds broken in the cell: 63. Added atoms that lie beneath a neighbour: 7. Atoms other than H, N, O, S and halogens that lie over 1.2 Å from the starting places that they best match: 10 Al (up to 4.2 Å; 6 lifted by over 1.5 Å, and at most 3.8) and 7 Ni (up to 2.7 Å). With so many moved, another matching of the atoms could give far fewer broken and new bonds. New bonds among the surface's own atoms: 23 Ni–Ni and 5 Al–Ni.", "reaction_energies_eV (negative is downhill)": [{"reaction": "1/2 N₂(g) → N(surface)", "mean_from_the_starting_surface": {"r²SCAN+rVV10": -0.76, "RPBE": -0.09, "rev-vdW-DF2": -0.65}, "methods_on_its_sign": "they agree", "mean_from_12_to_16_in_the_cell": {"r²SCAN+rVV10": -0.66, "RPBE": 0.26, "rev-vdW-DF2": -0.41}}, {"reaction": "N(g) → N(surface)", "mean_from_the_starting_surface": {"r²SCAN+rVV10": -5.56, "RPBE": -5.15, "rev-vdW-DF2": -5.81}, "methods_on_its_sign": "they agree"}, {"reaction": "NH₃(g) → N(surface) + 3/2 H₂(g)", "mean_from_the_starting_surface": {"r²SCAN+rVV10": 0.23, "RPBE": 0.71, "rev-vdW-DF2": 0.19}, "methods_on_its_sign": "they agree"}], "taking_off_an_atom": {"about": "The energy to take one atom of the surface into the gas, alone or with ligands from within 5 Å. PET-MAD-S ranked up to 12 unlike atoms that have enough within that reach, mostly with only their own and the nearest others, and DFT relaxed what the easiest of those left behind. That had no further search, so each value is an upper bound on its reaction's energy in this cell. A lone atom was taken from a modified site. Bonds and moves are net changes, since a like atom can drop into the hole. Only these products were tried.", "from_this_surface": [{"leaves_as": "Ni(g)", "its_unpaired_electrons_in_r²SCAN+rVV10": 2, "energy_eV": {"r²SCAN+rVV10": 5.12, "RPBE": 4.35, "rev-vdW-DF2": 5.2}, "methods_on_the_sign": "they agree", "bonds_cut": {"Ni–Ni": 3, "Al–Ni": 3, "Ni–N": 2}, "atoms_tried": 3, "largest_move_of_the_rest_Å": 0.25, "doubts": ["Some of these results are doubtful; see the notes after them."], "notes_on_the_results": {"doubts": ["It's magnetic in r²SCAN+rVV10 (4.3 μB over all atoms) but hardly or not at all in rev-vdW-DF2, so that may be r²SCAN's known excess of magnetism."]}}], "from_the_starting_surface": [{"leaves_as": "Ni(g)", "its_unpaired_electrons_in_r²SCAN+rVV10": 2, "energy_eV": {"r²SCAN+rVV10": 5.87, "RPBE": 5.21, "rev-vdW-DF2": 5.91}, "methods_on_the_sign": "they agree", "bonds_cut": {"Al–Ni": 6}, "atoms_tried": 1, "largest_move_of_the_rest_Å": 0.11}]}, "the_modified_layer": {"about": "All in r²SCAN+rVV10, as means over each group. For the surface's own atoms, two numbers are the values before and after the modification. Bonds are judged by distance. A back bond joins two of the starting surface's atoms, other than H and terminal groups, and counts as broken once it's 25% longer or another atom has gone into it. ICOHP (more negative for a stronger covalent bond, and not a bond energy) and the bond order ICOBI come from our DFT code's own, still provisional projection, and compare only between bonds of the same elements. Bader's charges are left out where their basins are in doubt. Löwdin's depend on the projection, and show only trends.", "added_atoms": [{"atoms": "6 N, bonded to 3 Al and 1 Ni", "height_over_those_Å": 0.62, "Bader_charge_e": -2.26, "Löwdin_charge_e": -1.0, "N–Ni": {"length_Å": 2.08, "range_Å": [1.99, 2.17], "ICOHP_eV": -1.63, "ICOBI": 0.27}, "N–Al": {"length_Å": 1.91, "range_Å": [1.85, 1.99], "ICOHP_eV": -6.01, "ICOBI": 0.72}}, {"atoms": "2 N, bonded to 2 Al and 3 Ni, with at least one of those over 0.6 Å above it", "height_over_those_Å": 0.17, "Bader_charge_e": -1.84, "Löwdin_charge_e": -1.01, "N–Ni": {"length_Å": 2.019, "range_Å": [1.84, 2.3], "ICOHP_eV": -2.02, "ICOBI": 0.28}, "N–Al": {"length_Å": 1.871, "range_Å": [1.82, 1.91], "ICOHP_eV": -6.16, "ICOBI": 0.63}}, {"atoms": "2 N, bonded to 2 Al and 4 Ni, with at least one of those over 0.6 Å above it", "height_over_those_Å": 0.17, "Bader_charge_e": -1.65, "Löwdin_charge_e": -0.97, "N–Ni": {"length_Å": 1.965, "range_Å": [1.89, 2.08], "ICOHP_eV": -2.25, "ICOBI": 0.3}, "N–Al": {"length_Å": 2.039, "ICOHP_eV": -4.38, "ICOBI": 0.47}}, {"atoms": "2 N, bonded to 3 Al", "height_over_those_Å": 0.53, "Bader_charge_e": -2.42, "Löwdin_charge_e": -1.04, "N–Al": {"length_Å": 1.835, "range_Å": [1.8, 1.86], "ICOHP_eV": -6.37, "ICOBI": 0.75}}, {"atoms": "2 N, bonded to 4 Al and 1 Ni, with at least one of those over 0.6 Å above it", "height_over_those_Å": 0.17, "Bader_charge_e": -2.39, "Löwdin_charge_e": -1.02, "N–Ni": {"length_Å": 2.213, "range_Å": [2.1, 2.33], "ICOHP_eV": -1.05, "ICOBI": 0.16}, "N–Al": {"length_Å": 1.944, "range_Å": [1.89, 2.03], "ICOHP_eV": -4.95, "ICOBI": 0.54}}, {"atoms": "1 N, bonded to 3 Al and 2 Ni, with at least one of those over 0.6 Å above it", "height_over_those_Å": 0.21, "Bader_charge_e": -2.05, "Löwdin_charge_e": -0.99, "N–Al": {"length_Å": 1.912, "range_Å": [1.84, 1.96], "ICOHP_eV": -5.06, "ICOBI": 0.5}, "N–Ni": {"length_Å": 1.881, "range_Å": [1.85, 1.91], "ICOHP_eV": -2.58, "ICOBI": 0.34}}, {"atoms": "1 N, bonded to 4 Al", "height_over_those_Å": 0.51, "Bader_charge_e": -2.48, "Löwdin_charge_e": -0.99, "N–Al": {"length_Å": 1.957, "range_Å": [1.92, 1.98], "ICOHP_eV": -5.13, "ICOBI": 0.61}}], "lowest_and_highest_added_atom_over_the_starting_top_Å": [-1.03, 1.93], "mean_distance_to_the_nearest_like_added_atom_Å": {"N": 2.92}, "the_surface's_atoms": [{"atoms": "3 Al, bonded to 2 N of the added atoms", "rise_Å": 0.18, "Bader_charge_e": [2.0, 2.09], "change_of_Löwdin_charge_e": 0.56, "back_bonds_an_atom": {"before": 8.0, "kept": 7.3, "broken": 0.7, "new": {"Ni": 0.3}}, "kept_back_bonds": {"to": "Ni", "length_Å": [2.452, 2.632], "ICOHP_eV": [-1.31, -1.07], "ICOBI": [0.188, 0.159]}}, {"atoms": "1 lifted Al, bonded to 2 N of the added atoms", "rise_Å": 1.56, "Bader_charge_e": [2.0, 2.17], "change_of_Löwdin_charge_e": 0.4, "back_bonds_an_atom": {"before": 8.0, "kept": 4.0, "broken": 4.0, "new": {"Ni": 1.0}}, "kept_back_bonds": {"to": "Ni", "length_Å": [2.427, 2.425], "ICOHP_eV": [-1.37, -1.74], "ICOBI": [0.202, 0.246]}}, {"atoms": "1 Al, bonded to 3 N of the added atoms", "rise_Å": 0.65, "Bader_charge_e": [1.51, 2.46], "change_of_Löwdin_charge_e": 1.41, "back_bonds_an_atom": {"before": 6.0, "kept": 0.0, "broken": 6.0}}, {"atoms": "4 lifted Al, bonded to 3 N of the added atoms", "rise_Å": 2.69, "Bader_charge_e": [1.76, 2.42], "change_of_Löwdin_charge_e": 1.32, "back_bonds_an_atom": {"before": 7.0, "kept": 1.8, "broken": 5.2, "new": {"Ni": 0.2}}, "kept_back_bonds": {"to": "Ni", "length_Å": [2.453, 2.663], "ICOHP_eV": [-1.57, -0.73], "ICOBI": [0.266, 0.125]}}, {"atoms": "5 Al, bonded to 4 N of the added atoms", "rise_Å": 0.85, "Bader_charge_e": [1.51, 2.49], "change_of_Löwdin_charge_e": 1.34, "back_bonds_an_atom": {"before": 6.0, "kept": 1.6, "broken": 4.4, "new": {"Ni": 0.2}}, "kept_back_bonds": {"to": "Ni", "length_Å": [2.501, 2.837], "ICOHP_eV": [-1.47, -0.29], "ICOBI": [0.252, 0.034]}}, {"atoms": "1 lifted Al, bonded to 4 N of the added atoms", "rise_Å": 2.84, "Bader_charge_e": [2.0, 2.47], "change_of_Löwdin_charge_e": 1.44, "back_bonds_an_atom": {"before": 8.0, "kept": 1.0, "broken": 7.0}, "kept_back_bonds": {"to": "Ni", "length_Å": [2.38, 2.764], "ICOHP_eV": [-1.43, -0.26], "ICOBI": [0.228, 0.028]}}, {"atoms": "6 Ni, bonded to 1 N of the added atoms", "rise_Å": -0.37, "Bader_charge_e": [-1.76, -0.66], "change_of_Löwdin_charge_e": 0.03, "size_of_the_Hirshfeld_moment_μB": [0, 0.09], "back_bonds_an_atom": {"before": 7.7, "kept": 3.7, "broken": 4.0, "new": {"Ni": 4.7}}, "kept_back_bonds": {"to": "Al", "length_Å": [2.459, 2.499], "ICOHP_eV": [-1.3, -1.46], "ICOBI": [0.182, 0.209]}}, {"atoms": "6 Ni, bonded to 2 N of the added atoms", "rise_Å": -0.26, "Bader_charge_e": [-1.79, -0.19], "change_of_Löwdin_charge_e": 0.09, "size_of_the_Hirshfeld_moment_μB": [0, 0.27], "back_bonds_an_atom": {"before": 6.7, "kept": 3.7, "broken": 3.0, "new": {"Ni": 3.3, "Al": 0.5}}, "kept_back_bonds": {"to": "Al", "length_Å": [2.447, 2.639], "ICOHP_eV": [-1.43, -0.94], "ICOBI": [0.226, 0.148]}}, {"atoms": "2 Ni, bonded to 3 N of the added atoms", "rise_Å": -0.04, "Bader_charge_e": [-1.81, 0.35], "change_of_Löwdin_charge_e": 0.29, "size_of_the_Hirshfeld_moment_μB": [0, 0.56], "back_bonds_an_atom": {"before": 6.0, "kept": 3.5, "broken": 2.5, "new": {"Ni": 2.0, "Al": 0.5}}, "kept_back_bonds": {"to": "Al", "length_Å": [2.438, 2.699], "ICOHP_eV": [-1.54, -0.73], "ICOBI": [0.258, 0.104]}}], "broken_back_bonds_in_the_cell": 63, "the_cell's_net_and_summed_absolute_moments_μB": {"after": [0.07, 4.0]}}, "levels_eV": {"work_function_before_and_after": {"r²SCAN+rVV10": [4.87, 4.13], "RPBE": [4.62, 3.92], "rev-vdW-DF2": [4.89, 4.32]}, "its_change": {"r²SCAN+rVV10": -0.74, "RPBE": -0.7, "rev-vdW-DF2": -0.57}}, "other_structures": {"others_that_r²SCAN+rVV10_relaxed_to_within_0.01_to_0.2_eV_a_cell": 2, "some_with_other_sites_or_bonds (which needn't be the next lowest)": [{"r²SCAN+rVV10_energy_above_this_one_eV_a_cell": 1.4, "added_atoms": "3 N bonded to 3 Al; 3 N bonded to 3 Al and 1 Ni; 2 N bonded to 2 Al and 3 Ni, with at least one of those over 0.6 Å above it; 2 N bonded to 3 Al and 2 Ni, with at least one of those over 0.6 Å above it; 1 N bonded to 1 Al and 3 Ni, with at least one of those over 0.6 Å above it; 1 N bonded to 2 Al and 2 Ni; 1 N bonded to 2 Al and 2 Ni, with at least one of those over 0.6 Å above it; 1 N bonded to 3 Al and 3 Ni, with at least one of those over 0.6 Å above it; 1 N bonded to 4 Al; 1 N bonded to 4 Al and 1 Ni, with at least one of those over 0.6 Å above it. Broken bonds of the surface's own: 54. New ones: 22."}, {"r²SCAN+rVV10_energy_above_this_one_eV_a_cell": 2.19, "added_atoms": "3 N bonded to 2 Al and 2 Ni; 3 N bonded to 3 Al and 2 Ni, with at least one of those over 0.6 Å above it; 2 N bonded to 3 Al; 2 N bonded to 4 Al, with at least one of those over 0.6 Å above it; 1 N bonded to 1 Al and 4 Ni, with at least one of those over 0.6 Å above it; 1 N bonded to 2 Al and 1 Ni; 1 N bonded to 2 Al and 2 Ni, with at least one of those over 0.6 Å above it; 1 N bonded to 2 Al and 3 Ni, with at least one of those over 0.6 Å above it; 1 N bonded to 3 Al and 1 Ni; 1 N bonded to 4 Al. Broken bonds of the surface's own: 57. New ones: 23."}, {"r²SCAN+rVV10_energy_above_this_one_eV_a_cell": 2.48, "added_atoms": "4 N bonded to 3 Al and 1 Ni, with at least one of those over 0.6 Å above it; 3 N bonded to 2 Al and 3 Ni, with at least one of those over 0.6 Å above it; 2 N bonded to 2 Al and 2 Ni, with at least one of those over 0.6 Å above it; 2 N bonded to 3 Al; 2 N bonded to 4 Al, with at least one of those over 0.6 Å above it; 1 N bonded to 2 Al and 1 Ni; 1 N bonded to 2 Al and 2 Ni; 1 N bonded to 3 Al and 2 Ni, with at least one of those over 0.6 Å above it. Broken bonds of the surface's own: 57. New ones: 23."}]}, "structure": {"about": "Relaxed in r²SCAN+rVV10, in Cartesian Å, and without its 32 deepest atoms.", "cell": [[11.43, 0.0, 0.0], [-5.715, 8.082, 0.0], [0.0, 0.0, 26.0]], "added": ["N 3.23 3.48 10.06", "N 5.14 0.86 9.83", "N 1.29 6.24 9.79", "N 8.36 1.09 9.77", "N 4.56 6.46 9.59", "N 0.10 3.29 9.56", "N 1.84 0.56 9.43", "N 6.46 3.84 9.40", "N -1.88 5.97 9.33", "N -0.58 0.87 7.92", "N -2.34 3.55 7.88", "N -4.33 6.32 7.76", "N 6.65 1.83 7.41", "N 2.81 7.31 7.41", "N 0.05 4.91 7.12", "N 1.70 2.59 7.11"], "others": ["Al 1.59 4.37 9.87", "Al 4.75 4.61 9.81", "Al 3.38 1.56 9.79", "Al -0.43 7.09 9.65", "Al 2.86 7.37 9.46", "Al 6.75 1.88 9.44", "Al 6.05 7.46 8.88", "Al 9.59 1.97 8.79", "Al -3.47 4.93 8.75", "Al -0.89 4.55 8.66", "Al 0.88 1.91 8.58", "Ni -2.75 7.48 8.05", "Ni 3.30 3.41 8.00", "Ni 4.84 1.10 7.88", "Ni 1.45 6.05 7.74", "Ni 4.09 5.70 7.71", "Al 5.73 3.65 7.60", "Al 4.41 8.03 6.38", "Ni 7.28 0.31 6.35", "Ni 7.76 3.08 6.33", "Ni 6.07 5.69 6.24", "Al -1.34 3.92 6.15", "Al 1.51 4.14 6.13", "Ni 3.03 1.87 6.05", "Ni -4.17 7.83 6.02", "Al -1.51 7.97 6.00", "Ni 0.20 1.84 5.96", "Ni -2.84 5.85 5.91", "Ni 4.19 4.13 5.90", "Ni -0.03 6.25 5.84", "Ni 5.60 2.02 5.83", "Ni 2.78 6.24 5.81"]}, "notes_on_the_results": {"doubts": ["It's magnetic in r²SCAN+rVV10 (4.0 μB over all atoms) but hardly or not at all in rev-vdW-DF2, so that may be r²SCAN's known excess of magnetism."]}, "run_times": ["r²SCAN+rVV10 relaxation of the starting surface in our DFT code, with other functionals' single points (64 atoms): 1,199 s on 16 vCPUs (AMD EPYC).", "r²SCAN+rVV10 relaxations of a gas in our DFT code, with other functionals' single points, 5 runs (1 to 4 atoms): 29 to 468 s each on 8 vCPUs (AMD EPYC, Intel Xeon).", "relaxations with the treatment undone, on the learned potential PET-MAD-S (1.6): 16 s on 32 vCPUs (AMD EPYC 9755).", "r²SCAN+rVV10 relaxations of the surfaces that products leave behind, in our DFT code, with other functionals' single points, 2 runs (63 to 79 atoms): 813 to 2,777 s each on 32 vCPUs (AMD EPYC 9755, Intel Xeon).", "basin hopping on the learned potentials PET-MAD-XS and PET-MAD-S (1.6), 5 runs (80 atoms): 1,495 to 3,261 s each on 16 vCPUs (AMD EPYC, Intel Xeon).", "random changes to structures, with no calculation: 5 s on 4 vCPUs (Intel Xeon).", "relaxations with a learned potential, and not DFT, 4 runs (80 atoms): 2 to 23 s each on one shared H100.", "r²SCAN+rVV10 relaxations of a coverage's candidates in our DFT code, with other functionals' single points, 8 runs (80 atoms): 1,501 to 9,893 s each on 32 vCPUs (AMD EPYC, AMD EPYC 9755, Intel Xeon, Intel Xeon 6975P-C)."]}